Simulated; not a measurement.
{"formula": "SrAcMo2O8", "space_group": "I-4m2", "property": "refractive index and optical absorption", "method": {"name": "r²SCAN+U by independent particles, moved to HSE06's gap, without excitons, local fields, phonons or spin–orbit coupling", "program": "dft", "known_error": "We have no test on magnets, and in our tests on 54 other crystals with direct gaps over 1.2 eV, it missed the refractive index measured below the gap by 3% on average."}, "notes": ["In a magnet one shift for all transitions is crude, and those within an ion's own shell, which colour many such crystals, are missing.", "Spin–orbit coupling, which is left out, may change the gap and this spectrum.", "The onsets share the error of HSE06's gap. In our one test on a magnet of a 4d or 5d metal HSE06's gap was about 2 eV wider than the measured one, and in 44 magnetic insulators of 3d metals it missed by 0.7 eV on average.", "The remaining notes are on the crystal's structure and ground state.", "The gap in r²SCAN+U may be too narrow, but a U on Mo or W can also open a gap in a crystal that is really a metal.", "r²SCAN+U can choose the wrong magnetic order, or give one to a crystal that really has none.", "A U can give moments to a compound with one d electron that really has none, as it does the metal SrVO₃, and VO₂, whose ions really pair."], "caution": "Some of these results are doubtful; see the notes after them.", "values": {"refractive_index_at_long_wavelengths": 2.02, "electronic_permittivity": 4.08, "refractive_index_at_589_nm": 1.97, "refractive_index_at_589_nm_by_polarisation": {"across c": 1.93, "along c": 2.05}, "birefringence_at_long_wavelengths": 0.127, "birefringence_at_589_nm": 0.126, "abbe_number": null, "onset_of_direct_absorption_at_1_per_μm_eV": 1.38, "onset_above_band_gap_eV": 0.15, "onset_of_direct_absorption_at_10_per_μm_eV": 1.4, "direct_absorption_at_589_nm_per_μm": 0, "efficiency_of_an_ideal_solar_cell_0.5_μm_thick_by_direct_absorption_percent": 10.2}, "structure": {"cell": {"a": 7.677, "c": 6.954}, "sites": [["Sr", "2a", 0, 0, 0], ["Ac", "2c", 0, 0.5, 0.25], ["Mo", "2b", 0, 0, 0.5], ["Mo", "2d", 0, 0.5, 0.75], ["O", "8i", 0.1809, 0, 0.6729], ["O", "8i", 0.3218, 0, 0.0892]], "relaxed_in": "r²SCAN+U (U = 2.7 eV on Mo)", "starting_structure": "a calculated one from the Alexandria database"}, "ground_state": {"method": "r²SCAN+U", "program": "dft", "energy_above_hull_meV_per_atom": 76, "magnetic_order": "antiferromagnetic"}, "notes_on_the_results": {"notes": ["Every transition is moved up by 0.39 eV, which makes the least direct gap 1.38 eV, as in HSE06. The band gap in HSE06 is 1.22 eV, and without phonons nothing is absorbed between the two.", "The transition across r²SCAN+U's least direct gap is weak: its Kane energy 2|p|²/m is 0.07 eV, as a mean over polarisations (0.11 across c and 0.00 along c). That is summed over the 2 transitions within about 0.03 eV of the lowest. No transition at that point up to 3.0 eV higher has a mean Kane energy of 1 eV. But absorption is strong just above that gap, so the transition across the least direct gap doesn't describe the edge.", "Up to 8 eV, the mean ε₂, smoothed by 0.1 eV, has peaks of 0.35 at 3.1 eV, 0.37 at 3.5 eV, 4.8 at 5.8 eV and 4.6 at 6.3 eV.", "The mean index rises by 0.0924 from 656 to 486 nm, for an Abbe number of 10.5, which doesn't count, since the crystal absorbs at or near those wavelengths.", "Sunlight (AM1.5G) offers 38.9 mA/cm² above the band gap of 1.22 eV, of which a film 500 nm thick on a mirror, with no reflection at its front, absorbs 12.4 by direct transitions. With only the radiative loss of a perfect absorber with that gap, a film's efficiency would be 10.2%.", "HSE06 can hold up moments and open a false gap in a compound of a 4d or 5d metal that is really a metal, as many ruthenates and molybdates are."]}, "run_times": {"this_property": ["HSE06 single point with band energies, 2 runs (24 atoms, 3×3×3 k-mesh, bands at 2 k-points, spin-polarised): 53 to 67 s each on 32 vCPUs.", "PBEsol+U single point, 2 runs (24 atoms, 8 k-points, spin-polarised): 30 to 32 s each on 4 vCPUs (Intel Xeon).", "PBEsol+U search for the lowest filling of the orbitals (24 atoms, 8 k-points, spin-polarised, light settings): 82 s on 4 vCPUs (Intel Xeon).", "r²SCAN+U single point with independent-particle optics, 2 runs (24 atoms, 96 k-points, spin-polarised): 46 s (1 k-point for the optics, 87 empty bands) and 14 min (137 empty bands, k·p interpolation between the k-points) on 16 vCPUs (Intel Xeon).", "Together these used 5.1 vCPU-hours."]}}